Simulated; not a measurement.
{"formula": "Ca4LaO(BO3)3", "space_group": "Cm", "property": "band gap under pressure", "method": {"name": "r²SCAN, from cells of slightly less and more volume with the shape and atoms relaxed, at 0 K", "program": "dft", "known_error": "In our tests of r²SCAN on nine mostly stiff crystals without moments, the gap's dE/d ln V was on average 1.0 eV from the measured one and its dE/dP 7 meV per GPa, though a soft crystal's error per GPa can be many times that."}, "notes": ["The remaining notes are on the crystal's structure and ground state.", "The gap in r²SCAN is typically 20 to 30% too narrow, by our tests."], "values": {"gap_slope_with_pressure_meV_per_GPa": 52.7, "gap_slope_with_log_volume_eV": -5.4, "least_direct_gap_slope_with_log_volume_eV": -5.4, "hydrostatic_bulk_modulus_GPa": 103}, "structure": {"cell": {"a": 8.147, "b": 16.047, "c": 3.628, "beta": 101.4}, "sites": [["Ca", "4b", 0, 0.1144, 0], ["Ca", "4b", 0.1287, 0.3186, 0.3381], ["La", "2a", 0.3532, 0, 0.6652], ["B", "2a", 0.7412, 0, 0.3764], ["B", "4b", 0.3128, 0.1958, 0.7578], ["O", "2a", 0.1734, 0, 0.0818], ["O", "2a", 0.5683, 0, 0.279], ["O", "4b", 0.1601, 0.1687, 0.5588], ["O", "4b", 0.322, 0.2707, 0.9453], ["O", "4b", 0.326, 0.4252, 0.4247], ["O", "4b", 0.4554, 0.1485, 0.7631]], "relaxed_in": "r²SCAN", "starting_structure": "a measured one from the Crystallography Open Database"}, "ground_state": {"method": "r²SCAN", "program": "dft", "energy_above_hull_meV_per_atom": 1, "band_gap_eV": 4.95, "magnetic_order": "none"}, "notes_on_the_results": {"notes": ["With 2% less and more volume (steps of 0.02 in ln V), and the shape and atoms relaxed, the pressure changes by +2.14 and −1.96 GPa, which is a bulk modulus of 103 GPa. Each 1% of volume changes a by 0.31%, b by 0.35% and c by 0.35%, and the angles too.", "The r²SCAN gap changes by +107 meV when squeezed and by −109 meV when stretched, so dE/d ln V is −5.40 eV and dE/dP is 52.7 meV per GPa.", "The gap stays direct, so the least direct gap has nearly the same slope."]}, "run_times": {"this_property": ["r²SCAN relaxation in a fixed cell, 7 runs (18 atoms, 192 k-points): from 18 s (3 steps) to 35 s (6 steps) on 16 vCPUs (AMD EPYC), summing to 3.3 min.", "r²SCAN single point with band energies, 3 runs (18 atoms, 48 k-points, bands at 64 k-points): 10 to 12 s each on 16 vCPUs (AMD EPYC), summing to 34 s.", "Together these used 62 vCPU-minutes."]}}